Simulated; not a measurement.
{"formula": "FeCO3", "space_group": "C2/c", "property": "a structure, formation energy and energy above competing phases from up to four learned potentials", "method": {"name": "a look by learned potentials, starting from the crystal as relaxed in r²SCAN+U (U = 2.5 eV on Fe)", "program": "UPET 0.3.1; MACE 0.3.16; ASE 3.30", "run_in": "the learned potential PET-OMATPES", "as_run": ["Learned potentials relaxed the crystal again, with its symmetry kept, so the structure and all values here come from their relaxations and not from DFT's. They give no moments and no gap. This is PET-OMATPES's structure."], "in_general": "Up to four learned potentials, and not DFT, relax the crystal, its elements and its likeliest competing phases: PET-MAD 1.6 and PET-OMATPES, which learned r²SCAN, and PET-OMat and MACE-MPA-0, which learned PBE. The first that suits it gives the values. None has dispersion or tells magnetic orders apart. For nine in ten dense, nonmagnetic crystals, volume was within 1% of r²SCAN's, and energy above competing phases within 25 meV per atom. ASE relaxes each structure, and our own scripts compare their energies. A gas is taken as a solid, with a fixed correction to r²SCAN's gas in the potentials that learned that functional."}, "notes": ["potential | learned from | space group | volume (Å³ per atom) | formation energy (eV per atom) | height above the lowest mixture (meV per atom)", "PET-OMATPES learned plain r²SCAN, with no Hubbard U and no fitted references, so its energies aren't on the scale of a ground state in r²SCAN+U.", "Fixed settings of the potentials' relaxations of a crystal and its competing phases, unless a run says otherwise: BFGS moves the atoms and the cell together, in steps of up to 0.15 Å, until the forces are under 0.003 eV/Å or ten energies in a row lie within 0.04 meV per atom. It stops after 300 steps, or fewer in a cell of over 20 atoms, and has then settled only if its energy moved by under 2 meV per atom in the last fifth of those steps."], "structure": {"cell": {"a": 8.231, "b": 4.65, "c": 5.779, "beta": 117.69}, "sites": [["Fe", "4c", 0.25, 0.25, 0], ["C", "4e", 0, 0.2483, 0.25], ["O", "4e", 0, 0.5238, 0.25], ["O", "8f", 0.1359, 0.1091, 0.252]], "relaxed_in": "r²SCAN+U (U = 2.5 eV on Fe)", "starting_structure": "a measured one from the Crystallography Open Database"}, "values": {"volume_in_a_learned_potential_at_its_own_relaxed_structure_in_Å³_per_atom": 9.58, "formation_energy_in_a_learned_potential_at_its_own_relaxed_structures_in_eV_per_atom": -1.403, "energy_above_competing_phases_in_a_learned_potential_at_its_own_relaxed_structures_in_meV_per_atom": -60}, "notes_on_the_results": {"notes": ["Learned potentials relaxed the crystal again, with its symmetry kept, so the structure and all values here come from their relaxations and not from DFT's. They give no moments and no gap. This is PET-OMATPES's structure.", "Relaxed FeCO₃: space group R-3c, 10 atoms in the primitive cell, 9.58 Å³ per atom, 4.02 g/cm³", "{\"group\": \"R-3c\", \"cell\": {\"a\": 4.685, \"c\": 15.112}, \"sites\": [[\"Fe\", \"6b\", 0, 0, 0], [\"C\", \"6a\", 0, 0, 0.25], [\"O\", \"18e\", 0.2754, 0, 0.25]]}", "The crystal began in space group C2/c with 10 atoms in the primitive cell, and ended within 0.03 Å of this higher symmetry.", "Neighbours: Fe has 6 O at 2.13 Å [FeO₆ octahedron]. C has 3 O at 1.29 Å. O has 1 C at 1.29 Å and 2 Fe at 2.13 Å. The shortest Fe–Fe distance is 3.70 Å.", "PET-OMATPES | r²SCAN | R-3c | 9.58 | −1.403 | −60", "PET-OMat | PBE | R-3c | 10.20 | not given | not given", "MACE-MPA-0 | PBE | R-3c | 10.09 | not given | not given", "Each potential's energies are on its own scale. It relaxed the elements too, and the listed phases that were likeliest to compete: 9 compounds of other formulas. In PET-OMATPES the energy above these competing phases is −60 meV per atom, which is the height above the mixture.", "PET-MAD is left out, since it learned from calculations without spin. PET-OMat and MACE-MPA-0 learned the oxides and fluorides of Fe with a Hubbard U and the metal without, so those energies can't be compared. Given the above, the following numbers count as no result, and can be far off. PET-MAD gave a volume of 8.34 Å³ per atom, a formation energy of −1.415 eV per atom and a height of 41 meV per atom above the lowest mixture. PET-OMat gave a formation energy of −0.913 eV per atom and a height of −25 meV per atom above the lowest mixture. MACE-MPA-0 gave a formation energy of −0.838 eV per atom and a height of −25 meV per atom above the lowest mixture.", "In PET-OMATPES, the lowest mixture is 50% CO₂ (from Alexandria, space group Pa-3), 47% Fe₃O₄ (space group Fd-3m) and 3% elemental C (space group P6_3/mmc), by atoms. In PET-OMat and MACE-MPA-0, it is 60% CO₂ (from Alexandria, space group Pa-3), 33% Fe₂O₃ (from the Materials Project, space group R-3c) and 7% elemental Fe (space group Im-3m), by atoms. In PET-MAD, it is 50% Fe₂O₃ (from the Materials Project, space group R-3c), 45% CO₂ (from Alexandria, space group Pa-3) and 5% elemental C (space group P6_3/mmc), by atoms.", "Relaxing the crystal took 15 steps in PET-OMATPES (from PET-OMat's result), 24 steps in PET-OMat and 23 steps in MACE-MPA-0."]}, "run_times": {"this_calculation": ["The learned potentials MACE-MPA-0, PET-MAD, PET-OMat and PET-OMATPES, relaxation in each, 15 runs: from 20 s (14 atoms) to 48 s (8 atoms) on 4 vCPUs, summing to 6.9 min."]}}